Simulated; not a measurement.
{"formula": "LuN", "space_group": "Fm-3m", "property": "the gap in a hybrid whose exact exchange follows the crystal's screening at every distance", "method": {"name": "a range-separated dielectric-dependent hybrid, starting from the crystal as relaxed in r²SCAN", "program": "dft", "run_in": "DD-RSH-CAM with spin–orbit coupling", "in_general": "DD-RSH-CAM (Chen et al., 2018, Phys. Rev. Materials 2, 073803) has full exact exchange at short range, and at long range a share 1/ε∞, by r²SCAN. Elements beyond Ni bring spin–orbit coupling, except beside some lanthanides. Zero-point motion is omitted. On 37 semiconductors without O or Cu, at measured cells, its mean error was 0.16 eV, and plain HSE06's 0.22. Many oxides' gaps are 0.5 to 1 eV too wide. The DFT code gives the permittivity, the screening and the levels. Our own scripts fit the range, and find the band edges, taking levels between the k-mesh's points from a like hybrid of shorter range."}, "notes": ["The DFT code calculated the crystal as relaxed in r²SCAN, with no atom moved, and made its orbitals self-consistent in the dielectric-dependent hybrid DD-RSH-CAM. Here its share of exact exchange falls from 100% at short range to 9.3% at long range, and the rest is PBE's. The share is half way down when two electrons are 0.32 Å apart.", "The share at long range is the inverse of the electronic permittivity, which by perturbation theory in r²SCAN is 10.8."], "values": {"band_gap_by_DD-RSH-CAM_in_eV": 0.83, "excess_of_the_least_direct_gap_over_the_band_gap_by_DD-RSH-CAM_in_eV": 0.55, "electronic_permittivity_by_r²SCAN": 10.8, "inverse_range_of_the_screening_in_Å⁻¹": 1.47}, "structure": {"cell": {"a": 4.737}, "sites": [["Lu", "4a", 0, 0, 0], ["N", "4b", 0.5, 0.5, 0.5]], "relaxed_in": "r²SCAN", "starting_structure": "a measured one from the Crystallography Open Database"}, "notes_on_the_results": {"notes": ["The inverse range, μ = 1.47 Å⁻¹, is fitted to the screening, as calculated at 112 wavevectors in the random-phase approximation on r²SCAN's bands.", "Band gap in DD-RSH-CAM, with spin–orbit coupling: 0.83 eV, indirect, from Γ to X. The least direct gap is 1.38 eV, at X. Without the coupling the band gap is 0.89 eV."]}, "run_times": {"this_calculation": ["r²SCAN DFPT permittivity and Born charges with their ground state (2 atoms, 9×9×9 k-mesh, 14×14×14 k-mesh for the density and further k-points of its own for the field's response): 10 s on 4 vCPUs (Intel Xeon).", "RPA@r²SCAN dielectric matrix at one q-point with its ground state (2 atoms, 16 k-points, 239 empty bands, 150 eV screening cutoff): 3 s on 4 vCPUs (Intel Xeon).", "DD-RSH-CAM single point (2 atoms, 8×8×8 k-mesh): 5 s on 16 vCPUs (AMD EPYC).", "r²SCAN+SOC single point with band energies (2 atoms, 432 k-points, with a search for the band edges over many further k-points): 6 s on 4 vCPUs (Intel Xeon).", "DD-RSH-CAM+SOC single point (2 atoms, 8×8×8 k-mesh): 24 s on 16 vCPUs (Intel Xeon).", "Together these used 9.0 vCPU-minutes."]}}